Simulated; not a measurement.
{"formula": "V6O11F", "space_group": "Pm", "property": "band gap", "method": {"name": "HSE06, without phonons or spin–orbit coupling", "program": "dft", "known_error": "In our tests on seven magnetic oxides of Ti or V, HSE06's gap was 0.9 to 2.2 eV wider than the measured one."}, "notes": ["Whether the gap is direct is left open, since the calculated cell is nearly 3 copies of a smaller one, whose bands it folds together.", "HSE06 can hold up moments and open a false gap in a compound that is really a metal, as many with one d electron or a mixed valence are.", "The remaining notes are on the crystal's structure and ground state.", "r²SCAN+U can choose the wrong magnetic order, or give one to a crystal that really has none.", "With a U, an order of the d orbitals can distort a crystal far more than it really does."], "structure": {"cell": {"a": 6.453, "b": 2.982, "c": 9.91, "beta": 108.92}, "sites": [["V", "1a", 0, 0, 0], ["V", "1a", 0.2791, 0, 0.6649], ["V", "1a", 0.6109, 0, 0.3324], ["V", "1b", 0.1408, 0.5, 0.3318], ["V", "1b", 0.5047, 0.5, 0.9973], ["V", "1b", 0.7777, 0.5, 0.6677], ["O", "1a", 0.068, 0, 0.1968], ["O", "1a", 0.198, 0, 0.4684], ["O", "1a", 0.4135, 0, 0.8671], ["O", "1a", 0.5502, 0, 0.138], ["O", "1a", 0.7374, 0, 0.5283], ["O", "1a", 0.8689, 0, 0.799], ["O", "1b", 0.1009, 0.5, 0.6697], ["O", "1b", 0.1818, 0.5, 0.9995], ["O", "1b", 0.4368, 0.5, 0.3331], ["O", "1b", 0.5034, 0.5, 0.6631], ["O", "1b", 0.7772, 0.5, 0.9994], ["F", "1b", 0.8287, 0.5, 0.3339]], "relaxed_in": "r²SCAN+U (U = 1 eV on V)", "starting_structure": "a calculated one from the Alexandria database"}, "values": {"band_gap_eV": 1.06, "gap_type": null, "least_direct_gap_eV": null, "sizes_of_the_largest_moments_within_atomic_spheres_μB": {"V": 1.41}}, "ground_state": {"method": "r²SCAN+U", "program": "dft", "energy_above_hull_meV_per_atom": 14, "band_gap_eV": 0.3, "magnetic_order": "ferromagnetic"}, "notes_on_the_results": {"notes": ["The remaining notes are on the crystal's structure and ground state.", "The crystal's relaxation began in space group Amm2 with 18 atoms in the primitive cell, and didn't keep that symmetry."]}, "run_times": {"this_property": ["HSE06 single point with band energies, 6 runs (18 atoms, 50 k-points, spin-polarised): from 44 s (bands at 8 k-points) to 82 s (bands at 10 k-points) on 16 vCPUs, summing to 6.3 min."]}}